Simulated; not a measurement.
{"formula": "Hf4CuSi4", "space_group": "C2/m", "property": "electric field gradients and quadrupole couplings", "method": {"name": "r²SCAN", "program": "dft", "known_error": "In our tests on 74 crystals, 83 quadrupole couplings of various elements lay typically 10% from the measured ones, and within 25% four times in five, though small ones can be far off."}, "notes": ["The gradients are for atoms at rest. Vzz is the tensor's principal value of largest size. A coupling is the size of eQVzz/h, for the isotope's tabulated quadrupole moment Q (Stone, IAEA, INDC(NDS)-0833, 2021). A site's number counts its element's sites in the structure's order.", "Spin–orbit coupling is left out, which can move the gradients at and beside Hf. In our tests it moved some heavy elements' by next to nothing, and Bi's in Bi₂Se₃ by over half."], "caution": "Some of these results are doubtful; see the notes after them.", "structure": {"cell": {"a": 9.682, "b": 3.735, "c": 8.621, "beta": 109.67}, "sites": [["Hf", "4i", 0.1083, 0, 0.3799], ["Hf", "4i", 0.2456, 0, 0.8422], ["Cu", "2a", 0, 0, 0], ["Si", "4i", 0.3859, 0, 0.3865], ["Si", "4i", 0.4627, 0, 0.1487]], "relaxed_in": "r²SCAN", "starting_structure": "a measured one from the Crystallography Open Database"}, "values": {"sites": {"Hf1": {"Vzz_1e21_V_per_m2": -8.12, "asymmetry": 0.25, "isotope": "177Hf", "quadrupole_coupling_size_MHz": 661, "highest_NQR_line_MHz": 141}, "Hf2": {"Vzz_1e21_V_per_m2": 2.97, "asymmetry": 0.97, "isotope": "177Hf", "quadrupole_coupling_size_MHz": 242, "highest_NQR_line_MHz": 46.5}, "Cu": {"Vzz_1e21_V_per_m2": -3.02, "asymmetry": 0.06, "Vzz_axis": "at 88° to its shortest bond (to Si)", "isotope": "63Cu", "quadrupole_coupling_size_MHz": 16.0, "highest_NQR_line_MHz": 8.03}, "Si1": {"Vzz_1e21_V_per_m2": -1.58, "asymmetry": 0.24}, "Si2": {"Vzz_1e21_V_per_m2": 4.15, "asymmetry": 0.3}}}, "ground_state": {"method": "r²SCAN", "program": "dft", "energy_above_hull_meV_per_atom": 0, "magnetic_order": "none"}, "notes_on_the_results": {"notes": ["By Löwdin's projections, Cu's d orbitals hold 9.64 electrons, and dxy + dx²−y² − (dxz + dyz)/2 − dz² is −0.06, with z along the axis of Vzz. These counts move charge from anions to cations, so they compare only between sites with like neighbours, and to about 0.03 electron. A positive imbalance makes Vzz more positive, but uneven p orbitals, which aren't counted, often outweigh it.", "At Hf1, Hf2, Si1 and Si2, a coarser mesh of k-points may change the gradient by up to a quarter, or by 0.04 × 10²¹ V/m² where it is small.", "Where the asymmetry is near 1, Vzz's sign and axis say little."]}, "run_times": {"this_property": ["r²SCAN single point with electric field gradients, 2 runs (9 atoms): 21 s (2,904 k-points) and 35 s (1,458 k-points) on 16 vCPUs (AMD EPYC).", "r²SCAN single point (9 atoms, 675 k-points): 9 s on 16 vCPUs (AMD EPYC).", "Together these used 17 vCPU-minutes."]}}